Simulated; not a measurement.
{"formula": "Co5Al6", "space_group": "Immm", "property": "surface energy and work function", "of": {"face": "(1 0 0)", "termination": "Co5Al6, with Co5Al6 at 2.01 Å beneath it as cut"}, "method": {"name": "r²SCAN on a slab", "program": "dft", "known_error": "In our r²SCAN tests on four faces of Fe and Ni, work functions were 0.25 to 1.0 eV too low, and Fe's mean surface energy matched measurement; other magnets' are untested."}, "notes": ["The slab was started in the crystal's magnetic order, and no other was tried at the face.", "The surface stress is rough: in our test on one face of a metal, it went from 0.8 to 1.9 N/m with the mesh and the thickness.", "The moments are sizes, for each element's outermost atoms, however deep those lie. Each is within a sphere whose radius is about 0.4 of its atom's shortest bond, so a change in that bond at the face changes the value by that alone.", "The slab is bare and stoichiometric. A learned potential (PET-OMat) chose its cut and starting positions, from which r²SCAN relaxed it. A reconstruction may have been missed, and no other thickness was tried.", "The remaining notes are on the crystal's structure and ground state.", "r²SCAN puts the magnetic metals Cr, Fe and Co too low in energy beside many of their compounds, so one that has been made can seem unstable, most of all where that element is among its competing phases."], "caution": "The crystal's structure or ground state is in some doubt; see the notes after the results.", "structure": {"cell": {"a": 4.013, "b": 5.568, "c": 12.006}, "sites": [["Co", "2a", 0, 0, 0], ["Co", "4i", 0, 0, 0.3281], ["Co", "4j", 0.5, 0, 0.1626], ["Al", "4h", 0, 0.238, 0.5], ["Al", "8l", 0, 0.2557, 0.1639]], "relaxed_in": "r²SCAN", "starting_structure": "a calculated one from the Alexandria database", "slab": {"atoms": 132, "thickness_A": 12.0, "surface_cell": {"a": 5.57, "b": 24.01, "gamma": 90.0}}}, "values": {"surface_energy_J_per_m2": 2.18, "work_function_eV": 4.7, "tensile_surface_stress_averaged_over_directions_N_per_m": 1.5, "outer_atoms_move_out_from_slab_middle_A": {"Al": 0.04, "Co": -0.04}, "moment_within_spheres_of_topmost_atoms_μB": {"Co": 1.06}, "their_moment_within_spheres_in_the_crystal_μB": {"Co": 0.42}}, "ground_state": {"method": "r²SCAN", "program": "dft", "energy_above_hull_meV_per_atom": 47, "magnetic_order": "antiferromagnetic", "kind_of_order_is_decided_in_this_method": false}, "notes_on_the_results": {"notes": ["The cut breaks 29.9 Co–Al (2.42 to 2.48 Å), 12.0 Al–Al (2.81 to 2.82 Å) and 12.0 Co–Co (2.79 to 2.83 Å) bonds per nm², for the two new faces together.", "The remaining notes are on the crystal's structure and ground state.", "The magnetic order is undecided, since the lowest states are too close to rank with confidence. DFT often gives a metal weak moments that the real one lacks, so this one's may not be real."]}, "run_times": {"this_property": ["The learned potential PET-OMat, first guess at the structure, which DFT may not use (22 atoms): 14 s on 4 vCPUs (AMD EPYC).", "The learned potential PET-OMat, screening and relaxations of candidate slabs, 6 runs: from 12 s (at most 96 atoms) to 4.5 min (at most 96 atoms, 11 faces) on 16 vCPUs, summing to 10 min.", "r²SCAN relaxation in a fixed cell, 3 runs (spin-polarised, cell with vacuum, 5 steps): from 53 s (44 atoms, 35 k-points) to 5.1 min (132 atoms, 14 k-points) on 16 vCPUs (AMD EPYC), summing to 8.6 min.", "r²SCAN single point, 5 runs (spin-polarised): from 45 s (44 atoms, 70 k-points, cell with vacuum) to 5.7 min (22 atoms, 990 k-points) on 16 vCPUs (AMD EPYC), summing to 15 min.", "r²SCAN single point (66 atoms, 56 k-points, spin-polarised, cell with vacuum): 8 s on one H100 GPU.", "Together these used 9.2 vCPU-hours and 8 s of an H100.", "These runs were for 3 cuts of its faces together."]}}